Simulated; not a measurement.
{"formula": "VPd8Cu2", "space_group": "C2/m", "property": "electric field gradients and quadrupole couplings", "method": {"name": "r²SCAN", "program": "our DFT code", "known_error": "In our tests on 74 crystals, none a known magnet or with a U, 83 quadrupole couplings lay typically 10% from the measured ones, but small ones can be far off, and in four salts with nearly degenerate d orbitals Fe's Mössbauer splittings were mostly 1.6 to 3 times too large."}, "notes": ["The gradients are for atoms at rest. Vzz is the tensor's principal value of largest size. A coupling is the size of eQVzz/h, for the isotope's tabulated quadrupole moment Q (Stone, IAEA, INDC(NDS)-0833, 2021). A site's number counts its element's sites in the structure's order.", "The gradients are those of the magnetic state, whose order, uneven filling of the orbitals or slight distortion can give a site a gradient or an asymmetry that the structure's symmetry forbids. Where it makes a site's atoms differ, the largest is given. An NQR line leaves out the hyperfine field of that order, which would split it.", "The remaining notes are on the crystal's structure and ground state.", "r²SCAN can give a metal moments that are too large, or that the real one lacks, and can choose the wrong order."], "caution": "Some of these results are doubtful; see the notes after them.", "values": {"sites": {"V": {"Vzz_1e21_V_per_m2": 2.02, "asymmetry": 0.26, "isotope": "51V", "quadrupole_coupling_size_MHz": 2.54, "highest_NQR_line_MHz": 0.541}, "Pd1": {"Vzz_1e21_V_per_m2": 4.23, "asymmetry": 0.31, "isotope": "105Pd", "quadrupole_coupling_size_MHz": 67.5, "highest_NQR_line_MHz": 19.9}, "Pd2": {"Vzz_1e21_V_per_m2": 4.28, "asymmetry": 0.28, "isotope": "105Pd", "quadrupole_coupling_size_MHz": 68.3, "highest_NQR_line_MHz": 20.2}, "Pd3": {"Vzz_1e21_V_per_m2": -4.71, "asymmetry": 0.28, "isotope": "105Pd", "quadrupole_coupling_size_MHz": 75.1, "highest_NQR_line_MHz": 22.2}, "Pd4": {"Vzz_1e21_V_per_m2": -4.87, "asymmetry": 0.09, "isotope": "105Pd", "quadrupole_coupling_size_MHz": 77.8, "highest_NQR_line_MHz": 23.3}, "Cu": {"Vzz_1e21_V_per_m2": 0.55, "asymmetry": 0.79, "Vzz_axis": "at 42° to its shortest bond (to Pd)", "isotope": "63Cu", "quadrupole_coupling_size_MHz": 2.92, "highest_NQR_line_MHz": 1.6}}}, "structure": {"cell": {"a": 13.706, "b": 3.904, "c": 6.077, "beta": 106.12}, "sites": [["V", "2a", 0, 0, 0], ["Pd", "4i", 0.0956, 0, 0.4532], ["Pd", "4i", 0.1807, 0, 0.9153], ["Pd", "4i", 0.3616, 0, 0.8128], ["Pd", "4i", 0.455, 0, 0.2686], ["Cu", "4i", 0.2738, 0, 0.3644]], "relaxed_in": "r²SCAN", "starting_structure": "a calculated one from the Alexandria database"}, "ground_state": {"method": "r²SCAN", "program": "our DFT code", "energy_above_hull_meV_per_atom": 20, "magnetic_order": "ferromagnetic"}, "notes_on_the_results": {"notes": ["By Löwdin's projections, Cu's d orbitals hold 9.77 electrons, and dxy + dx²−y² − (dxz + dyz)/2 − dz² is +0.01, with z along the axis of Vzz. These counts move charge from anions to cations, so they compare only between sites with like neighbours, and to about 0.03 electron. A positive imbalance makes Vzz more positive, but uneven p orbitals, which aren't counted, often outweigh it.", "The gradient at Pd1, Pd2, Pd3 and Pd4 is what is left of large parts that cancel. In our repeats of gradients over 0.3 × 10²¹ V/m² that passed our other checks, our DFT code's and VASP's sizes differed by over a quarter at 3 of 36 sites of Pd and 12 of 55 of Pt.", "At V, Pd1, Pd2, Pd3 and Pd4, a coarser mesh of k-points may change the gradient by up to a quarter, or by 0.04 × 10²¹ V/m² where it is small."]}, "run_times": {"this_property": ["Our DFT code, r²SCAN single point with electric field gradients, 2 runs (11 atoms, spin-polarised): 90 s (600 k-points) and 2.9 min (1,280 k-points) on 16 vCPUs (AMD EPYC).", "Our DFT code, r²SCAN single point (11 atoms, 640 k-points, spin-polarised): 2.1 min on 16 vCPUs (AMD EPYC).", "Together these used 1.7 vCPU-hours."]}}